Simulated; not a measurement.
{"formula": "Ta2Mn3Sn", "space_group": "P6_3/mmc", "property": "orbital make-up of the electronic states", "method": {"name": "r²SCAN, with Löwdin's projections of the states", "program": "our DFT code", "known_error": "In our tests on 61 crystals, our DFT code and VASP agreed within 0.05 eV on a centre and 1 point on a share nine times in ten, but another choice of orbitals often changes a share by 10 to 60% of itself, and typically moves a centre by 0.1 eV, or by 0.3 for an early metal's d and 0.7 for a metal's p."}, "notes": ["Our DFT code projects the states on free atoms' orbitals, made orthogonal by Löwdin's method, and our own script averages over energy, so counts and shares are approximate.", "A shell's centre is the mean energy of the middle 80% of its filled states, over all its element's atoms, and its marks are the means around their 10% and 90% points. Its count includes its share of the bonds, so a formally empty shell has one too.", "Energies are from the Fermi level, and states are counted down to −12 eV, or −17 for Ta 5d, Sn 5s and Sn 5p. A shell may have gaps between its marks, so its centre is a mean and needn't be a level. Weight in a distant band can pull a mark far out, and the centre too.", "Densities of states are of both spins, and are converged to about 5%, except beside narrow peaks and in dips. Those at the Fermi level are averaged over about 0.1 eV, so beside a steep edge they take in its tail.", "The rest of the states lies in shells that aren't named, such as most elements' outer s, or in no orbital, as between the atoms. Most metals' empty p shells aren't projected on, so their neighbours' counts and shares take in part of that weight.", "These states are calculated without spin–orbit coupling, which would split Sn 5p and Ta 5d.", "The remaining notes are on the crystal's structure and ground state.", "r²SCAN puts grey tin, the reference for Sn, about 0.1 eV per atom too far below white tin, the metal (against the real difference in Mehl et al., arXiv:2010.07168). So a metal's formation energy can be about 0.1 eV too high for each Sn atom, as our fit to measured intermetallics also finds, with a wide scatter. That changes its energy above the hull only where elemental Sn is a competing phase.", "A non-collinear magnetic order, of which none was calculated, may be lower.", "r²SCAN can give a metal moments that are too large, or that the real one lacks, and can choose the wrong order.", "r²SCAN's large moments on Mn made several metals' volumes over 5% too large in our tests."], "caution": "The crystal's structure or ground state is in some doubt; see the notes after the results.", "values": {"filled_shells": {"Ta 5d": {"electrons_per_atom": 4.1, "centre_eV": -2.05, "lower_mark_eV": -4.7, "upper_mark_eV": -0.5}, "Mn 3d": {"electrons_per_atom": 5.7, "centre_eV": -2.85, "lower_mark_eV": -4.3, "upper_mark_eV": -0.9}, "Sn 5s": {"electrons_per_atom": 1.3, "centre_eV": -8.9, "lower_mark_eV": -10.1, "upper_mark_eV": -3.8}, "Sn 5p": {"electrons_per_atom": 3.2, "centre_eV": -4.0, "lower_mark_eV": -6.3, "upper_mark_eV": -1.3}}, "states_at_the_fermi_level_per_eV_per_atom": 0.55, "mean_states_per_eV_per_atom_in_ranges_from_the_fermi_level": {"−1.5 to 0 eV": 0.89, "−0.3 to 0 eV": 0.61, "0 to 0.3 eV": 0.57, "0 to 1.5 eV": 0.85}, "shares_at_the_fermi_level_percent": {"Mn 3d": 48, "Ta 5d": 39, "Sn 5p": 4, "the rest": 10}, "states_at_the_fermi_level_per_eV_per_atom_of_its_element": {"Ta 5d": 0.64, "Mn 3d": 0.52, "Sn 5s": 0.016, "Sn 5p": 0.12}}, "structure": {"cell": {"a": 5.099, "c": 8.445}, "sites": [["Ta", "4f", "1/3", "2/3", 0.0666], ["Mn", "6h", 0.823, 0.646, 0.25], ["Sn", "2a", 0, 0, 0]], "relaxed_in": "r²SCAN", "starting_structure": "a guess, made by putting other elements into a structure that a learned potential had relaxed, and scaling its cell"}, "ground_state": {"method": "r²SCAN", "program": "our DFT code", "energy_above_hull_meV_per_atom": 56, "magnetic_order": "antiferromagnetic"}, "notes_on_the_results": {"notes": ["Within 1.5 eV of the Fermi level the density of states, per eV and atom and averaged over about 0.1 eV, is highest (1.14) at +0.85 eV. Within 1.5 eV of the Fermi level it is lowest (0.53) at +0.25 eV.", "The remaining notes are on the crystal's structure and ground state.", "In its magnetic order, a distortion strains the crystal by up to 0.7% and shifts atoms by up to 0.08 Å, which is averaged out in the structure that is given."]}, "run_times": {"this_property": ["Our DFT code, r²SCAN single point with density of states (24 atoms, 140 k-points, 832-point k-mesh for the density of states, spin-polarised): 5.0 min on 16 vCPUs (Intel Xeon)."]}}